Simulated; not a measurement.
{"formula": "PdCl2", "space_group": "Pnnm", "property": "orbital make-up of the electronic states", "method": {"name": "r²SCAN+rVV10, with Löwdin's projections of the states", "program": "our DFT code", "known_error": "In our tests on 61 crystals, our DFT code and VASP agreed within 0.05 eV on a centre and 1 point on a share nine times in ten, but another choice of orbitals often changes a share by 10 to 60% of itself, and typically moves a centre by 0.1 eV, or by 0.3 for an early metal's d and 0.7 for a metal's p."}, "notes": ["Our DFT code projects the states on free atoms' orbitals, made orthogonal by Löwdin's method, and our own script averages over energy, so counts and shares are approximate.", "A shell's centre is the mean energy of the middle 80% of its filled states, over all its element's atoms, and its marks are the means around their 10% and 90% points. Its count includes its share of the bonds, so a formally empty shell has one too.", "Energies are from the valence-band top, and states are counted down to −12 eV, or −17 for Cl 3p. A shell may have gaps between its marks, so its centre is a mean and needn't be a level. Weight in a distant band can pull a mark far out, and the centre too.", "The shares of the highest filled and the lowest empty state are means over any states that are degenerate with them. Those within 0.3 eV can differ, since a flatter band nearby can outweigh that state.", "The rest of the states lies in shells that aren't named, such as most elements' outer s, or in no orbital, as between the atoms. Most metals' empty p shells aren't projected on, so their neighbours' counts and shares take in part of that weight.", "The remaining notes are on the crystal's structure and ground state.", "A real form can lie above another if it is made at high pressure or temperature. DFT can also misrank two forms, as r²SCAN puts rutile above anatase, and hcp Co above bcc."], "caution": "The crystal's structure or ground state is in some doubt; see the notes after the results.", "structure": {"cell": {"a": 3.676, "b": 10.851, "c": 3.374}, "sites": [["Pd", "2a", 0, 0, 0], ["Cl", "4g", 0.3323, 0.3654, 0]], "relaxed_in": "r²SCAN+rVV10", "starting_structure": "a calculated one from the Materials Project"}, "values": {"filled_shells": {"Pd 4d": {"electrons_per_atom": 8.8, "centre_eV": -1.96, "lower_mark_eV": -5.1, "upper_mark_eV": -0.4}, "Cl 3p": {"electrons_per_atom": 5.3, "centre_eV": -3.4, "lower_mark_eV": -5.4, "upper_mark_eV": -0.8}}, "shares_within_0.3_eV_of_the_valence_band_top_percent": {"Pd 4d": 62, "Cl 3p": 35, "the rest": 4}, "shares_within_0.3_eV_of_the_conduction_band_bottom_percent": {"Pd 4d": 50, "Cl 3p": 44, "the rest": 6}, "shares_of_the_highest_filled_state_percent": {"Cl 3p": 51, "Pd 4d": 48, "the rest": 1}, "shares_of_the_lowest_empty_state_percent": {"Pd 4d": 53, "Cl 3p": 40, "the rest": 7}}, "ground_state": {"method": "r²SCAN+rVV10", "program": "our DFT code", "energy_above_hull_meV_per_atom": 36, "magnetic_order": "none"}, "notes_on_the_results": {"notes": ["The remaining notes are on the crystal's structure and ground state.", "The crystal's relaxation began in space group P2/m with 6 atoms in the primitive cell, and ended within 0.03 Å of the higher symmetry of space group Pnnm.", "The crystal lies 36 meV per atom above another structure of this formula, one from the Materials Project in space group P2_1/c.", "In our tests on compounds of Rh, Ir, Pd, Pt or Au with oxygen or a halogen, so narrow a gap in r²SCAN+rVV10 was typically 45 to 65% narrower than HSE06's, which may itself be too wide."]}, "run_times": {"this_property": ["Our DFT code, r²SCAN+rVV10 single point with density of states (6 atoms, 168 k-points, 1,275-point k-mesh for the density of states): 8 s on 16 vCPUs (AMD EPYC)."]}}